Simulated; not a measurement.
{"material": "amorphous SiO₂/largely crystalline HfO₂ with an oxide layer of Th", "family": "dipole layers between amorphous silica and largely crystalline hafnia", "design": {"dopant": "Th", "codopant": null, "share": 50}, "added_cations_1e14_per_cm2": {"Th": 7.26}, "method": "Learned potentials made this structure. NEP89 quenched the two films, and PET-MAD relaxed them, and then, with every mass set to 25 u, melted the middle of the stack at 5000 K, held it at 3200 K for 4.5 ps, cooled it to 1400 K in 9 ps and then to 100 K, and relaxed it. r²SCAN at 500 eV (PAW, Γ point, dipole correction) then relaxed it for up to 12 steps, towards 0.12 eV/Å. Atoms tagged 0 stayed where the potentials put them, and those tagged 2 moved as one body. The undoped stacks' and crystalline oxides' values were calculated beforehand in the DFT code, with the same PAW files. A threshold shift is the vacuum step of a blank, which is the same stack with a layer of HfO₂, less this stack's.", "check_against_measurements": "This method missed its check: for six elements, differences between mean shifts were 0.32 V off, where 0.25 was allowed and predicting no change gives 0.44. That supports a large change's direction, and not its size. The other quantities are unchecked. No measured shift was compared for Th.", "limits": "There is no silicon channel, gate metal or fixed charge, and the layer was put at the interface by hand. The potentials have no explicit long-range electrostatics. PET-MAD's energies favour large dipoles more than r²SCAN's do, so it probably exaggerates differences between layers. The slab's free faces can set its gap. The melt's height is fixed by an assumed volume for each oxide, which the added thickness mostly repeats.", "note": "This is one small glass. Its step scatters from glass to glass by 0.6 to 1.2 V, depending on the layer, so only the mean of many is a prediction. A state's shares are as the DFT code divides it among the atoms, and another division would give other shares.", "zero_of_the_shifts": "The blank only adds HfO₂ to HfO₂, which should shift nothing, yet its vacuum step lies 0.26 ± 0.05 V from that of the stack with no layer, for an unknown cause. So the zero of these shifts is unsure by about that much, and those from the blank were mostly more negative than the measured ones.", "threshold_shift_of_all_cells_V": {"mean": -0.469, "standard_error": 0.066, "cells": 127, "mean_from_the_stack_with_no_layer": -0.197}, "r2SCAN": {"vacuum_step_hafnia_less_silica_eV": -0.648, "slab_gap_eV": 4.117, "highest_filled_state_shares": {"Si": 0.0, "O": 0.96, "Hf": 0.04, "Th": 0.0}, "lowest_empty_state_shares": {"Si": 0.02, "O": 0.37, "Hf": 0.19, "Th": 0.41}, "threshold_shift_V": -1.046, "largest_force_left_eV_per_angstrom": 0.478, "dopants": {"Th": {"effective_coordination_number": 5.4, "oxygen_bond_angstrom": 2.335, "share_of_its_oxygens_on_Si": 0.42, "share_of_its_oxygens_on_Hf": 0.55}}, "Si_O_Si_bridges": 39, "oxygens_on_one_Si": 18, "O_O_bonds": 0}, "structure_from_the_learned_potentials": {"cell_angstrom": [10.5, 10.5, 30.0], "elements": "Si O O O O O Si O O O O O Si Si O Si O O O Si O O O Si O Si Si Si O O Si Si O Si Si Si O O O Si Si O Si O O Si O O O O O Si O Si O O O O Si O Si O Si O O O O O O O O O O O O O O O Hf Hf O O O O O Hf Hf Hf Hf O O O O O O O Hf O Hf Hf O Hf O Hf Hf O O O O O Hf O O O O O O Hf O O O Hf O O Hf Hf O Hf O O Hf O Hf Hf O Hf O O O O O O Hf Hf Th O Th Th O O Th O O Th O O O O O O O O O O Th Th Th O", "tags": "110111110011111110000100100001110110001000001000001010101010001011100111111222121221212111212211212222212221112112122112121111122212212211122211111111111111111111111111", "positions_angstrom": [[0.53, 3.094, 14.041], [4.145, 5.103, 12.59], [5.498, 1.942, 7.95], [8.701, 8.029, 13.991], [1.737, 4.172, 13.707], [3.171, 7.213, 10.648], [2.281, 6.445, 9.594], [3.757, 0.367, 18.738], [8.62, 5.064, 6.85], [3.021, 6.167, 8.156], [3.298, 2.532, 12.524], [6.959, 3.724, 11.049], [5.285, 6.248, 12.934], [7.071, 2.565, 12.178], [9.086, 5.221, 11.812], [8.237, 4.112, 14.814], [6.633, 6.126, 11.922], [2.45, 4.68, 5.947], [6.457, 4.384, 8.179], [3.416, 8.642, 6.411], [3.221, 0.674, 7.59], [8.103, 5.712, 9.539], [1.993, 8.897, 7.207], [6.089, 3.212, 7.128], [9.888, 4.111, 14.627], [8.752, 9.887, 7.472], [2.376, 6.126, 6.641], [6.188, 8.374, 7.962], [5.011, 3.895, 6.124], [3.957, 1.808, 10.07], [3.348, 3.893, 13.399], [4.133, 1.465, 11.635], [9.232, 0.253, 6.172], [7.659, 5.17, 11.063], [1.012, 5.246, 17.767], [0.744, 7.982, 7.734], [3.233, 3.182, 7.942], [9.786, 8.64, 7.644], [0.997, 7.605, 9.291], [7.53, 5.58, 7.966], [8.826, 3.444, 6.751], [0.48, 1.343, 7.79], [0.002, 1.269, 6.23], [3.533, 9.895, 5.38], [1.256, 5.343, 10.144], [3.462, 3.5, 6.343], [7.404, 2.807, 6.28], [4.726, 8.61, 7.344], [8.807, 0.345, 8.791], [3.287, 2.171, 5.436], [2.207, 5.643, 18.796], [3.953, 1.818, 8.491], [8.874, 8.024, 10.895], [2.821, 0.724, 5.984], [10.449, 2.584, 12.645], [9.991, 2.781, 5.823], [5.674, 1.731, 12.199], [9.069, 2.975, 8.293], [9.163, 5.83, 19.36], [6.768, 6.92, 7.544], [9.789, 1.638, 8.85], [0.836, 6.633, 6.803], [9.84, 1.384, 11.778], [7.237, 9.408, 7.298], [5.477, 6.291, 14.539], [10.421, 1.703, 10.306], [1.073, 9.923, 17.14], [3.229, 7.18, 5.73], [1.272, 0.677, 5.469], [1.664, 4.137, 16.792], [8.204, 1.534, 11.684], [6.216, 8.616, 9.569], [0.584, 6.566, 16.91], [1.429, 2.701, 19.505], [9.102, 1.859, 20.974], [10.345, 5.322, 24.57], [2.288, 5.328, 24.609], [7.856, 3.58, 22.801], [8.32, 0.066, 20.391], [1.14, 0.072, 24.19], [8.915, 5.007, 20.732], [10.382, 3.572, 22.613], [2.289, 8.822, 24.61], [7.716, 8.784, 21.017], [5.09, 5.334, 24.551], [5.993, 7.741, 20.794], [3.72, 8.827, 23.075], [10.266, 3.415, 20.434], [10.212, 6.55, 10.84], [2.516, 7.005, 14.592], [5.091, 1.833, 24.553], [6.247, 5.844, 20.497], [10.382, 7.074, 22.613], [5.131, 7.079, 22.593], [3.934, 2.12, 20.837], [5.648, 1.687, 17.123], [8.973, 5.33, 23.098], [7.806, 0.756, 15.87], [8.973, 1.83, 23.097], [1.14, 7.075, 24.192], [7.858, 7.082, 22.802], [6.381, 0.082, 24.185], [5.09, 8.831, 24.549], [2.49, 9.219, 15.722], [1.142, 3.574, 24.192], [2.602, 0.074, 22.792], [5.13, 3.577, 22.597], [0.723, 7.138, 12.385], [3.984, 8.53, 20.916], [5.965, 9.097, 16.071], [6.383, 3.581, 24.184], [9.679, 9.889, 19.242], [1.806, 8.304, 19.377], [7.53, 5.332, 24.614], [3.348, 8.01, 17.07], [2.605, 3.577, 22.795], [10.345, 8.83, 24.569], [0.009, 8.538, 18.135], [7.074, 10.106, 13.484], [2.292, 1.823, 24.609], [9.765, 1.927, 17.874], [6.383, 7.082, 24.182], [3.521, 5.613, 20.991], [4.368, 3.731, 18.826], [6.136, 4.923, 18.831], [7.815, 1.993, 17.445], [6.902, 0.656, 19.22], [3.722, 1.826, 23.078], [7.533, 1.833, 24.619], [7.854, 0.083, 22.803], [2.965, 3.783, 20.319], [7.53, 8.833, 24.615], [3.721, 5.329, 23.077], [3.723, 8.922, 18.901], [2.602, 7.077, 22.79], [8.972, 8.832, 23.096], [7.927, 6.09, 18.368], [6.979, 3.174, 18.97], [5.568, 8.154, 18.911], [5.129, 0.08, 22.596], [10.35, 1.824, 24.566], [10.381, 0.07, 22.61], [1.793, 6.713, 20.657], [5.144, 1.747, 19.114], [5.47, 0.464, 15.194], [10.162, 4.685, 18.588], [7.104, 7.294, 16.191], [3.608, 5.725, 16.053], [9.119, 8.416, 16.644], [0.806, 8.916, 14.597], [10.479, 6.731, 14.495], [3.684, 10.45, 11.786], [7.777, 3.55, 16.228], [1.439, 1.701, 17.26], [4.986, 7.778, 12.481], [3.798, 9.483, 14.247], [10.082, 10.47, 12.464], [3.146, 0.611, 16.09], [5.521, 5.847, 17.166], [0.693, 1.862, 15.06], [8.141, 5.718, 14.865], [10.172, 7.052, 19.618], [7.461, 3.255, 13.618], [1.116, 4.863, 20.934], [7.064, 8.817, 11.638], [9.221, 10.088, 14.585], [2.808, 8.489, 12.472], [4.005, 3.816, 14.86]]}, "structure_after_r2SCAN": {"cell_angstrom": [10.5, 10.5, 30.0], "elements": "Si O O O O O Si O O O O O Si Si O Si O O O Si O O O Si O Si Si Si O O Si Si O Si Si Si O O O Si Si O Si O O Si O O O O O Si O Si O O O O Si O Si O Si O O O O O O O O O O O O O O O Hf Hf O O O O O Hf Hf Hf Hf O O O O O O O Hf O Hf Hf O Hf O Hf Hf O O O O O Hf O O O O O O Hf O O O Hf O O Hf Hf O Hf O O Hf O Hf Hf O Hf O O O O O O Hf Hf Th O Th Th O O Th O O Th O O O O O O O O O O Th Th Th O", "tags": "110111110011111110000100100001110110001000001000001010101010001011100111111222121221212111212211212222212221112112122112121111122212212211122211111111111111111111111111", "positions_angstrom": [[0.857, 2.741, 14.156], [4.357, 4.541, 12.627], [5.498, 1.942, 7.95], [8.922, 7.754, 14.125], [2.213, 3.643, 13.976], [3.165, 7.178, 10.609], [2.244, 6.415, 9.578], [4.262, -0.46, 18.713], [8.62, 5.064, 6.85], [3.021, 6.167, 8.156], [3.672, 1.904, 12.609], [7.611, 3.395, 11.015], [5.38, 5.796, 12.936], [7.548, 2.308, 12.213], [9.241, 5.242, 11.832], [8.545, 3.745, 14.942], [6.692, 5.715, 11.893], [2.45, 4.68, 5.947], [6.457, 4.384, 8.179], [3.416, 8.642, 6.411], [3.221, 0.674, 7.59], [8.127, 5.675, 9.544], [1.993, 8.897, 7.207], [6.089, 3.212, 7.128], [10.199, 3.798, 14.654], [8.752, 9.887, 7.472], [2.376, 6.126, 6.641], [6.188, 8.374, 7.962], [5.011, 3.895, 6.124], [4.043, 1.598, 10.071], [3.756, 3.264, 13.492], [4.598, 1.119, 11.526], [9.232, 0.253, 6.172], [7.877, 4.977, 11.045], [1.437, 4.534, 17.73], [0.744, 7.982, 7.734], [3.233, 3.182, 7.942], [9.786, 8.64, 7.644], [0.998, 7.633, 9.292], [7.53, 5.58, 7.966], [8.826, 3.444, 6.751], [0.48, 1.343, 7.79], [0.002, 1.269, 6.23], [3.533, 9.895, 5.38], [1.181, 5.366, 10.13], [3.462, 3.5, 6.343], [7.404, 2.807, 6.28], [4.726, 8.61, 7.344], [8.807, 0.345, 8.791], [3.287, 2.171, 5.436], [2.609, 4.895, 18.783], [3.953, 1.818, 8.491], [8.831, 8.101, 11.064], [2.821, 0.724, 5.984], [10.976, 2.419, 12.637], [9.991, 2.781, 5.823], [6.118, 1.586, 11.963], [9.069, 2.975, 8.293], [9.522, 5.06, 19.319], [6.768, 6.92, 7.544], [9.789, 1.638, 8.85], [0.836, 6.633, 6.803], [10.374, 1.242, 11.74], [7.237, 9.408, 7.298], [5.644, 5.861, 14.52], [10.522, 1.776, 10.248], [1.589, 9.2, 17.336], [3.229, 7.18, 5.73], [1.272, 0.677, 5.469], [2.056, 3.385, 16.782], [8.738, 1.207, 12.062], [6.17, 8.554, 9.549], [1.166, 5.888, 16.868], [1.858, 1.839, 19.425], [9.507, 1.012, 20.967], [10.845, 4.479, 24.532], [2.788, 4.485, 24.571], [8.356, 2.737, 22.763], [8.676, -0.734, 20.381], [1.64, -0.771, 24.152], [9.312, 4.154, 20.641], [10.882, 2.728, 22.574], [2.789, 7.978, 24.571], [8.136, 7.943, 20.964], [5.589, 4.491, 24.513], [6.432, 6.901, 20.722], [4.22, 7.983, 23.037], [10.563, 2.51, 20.169], [10.241, 6.708, 10.952], [2.68, 6.725, 14.62], [5.591, 0.99, 24.515], [6.493, 4.997, 20.411], [10.882, 6.231, 22.575], [5.631, 6.235, 22.554], [4.347, 1.269, 20.839], [6.072, 1.074, 17.129], [9.473, 4.486, 23.059], [8.344, 0.134, 15.857], [9.472, 0.986, 23.059], [1.64, 6.231, 24.154], [8.358, 6.238, 22.764], [6.881, -0.761, 24.146], [5.59, 7.988, 24.511], [2.805, 8.627, 15.757], [1.641, 2.73, 24.154], [3.102, -0.769, 22.753], [5.63, 2.734, 22.558], [0.824, 7.127, 12.485], [4.548, 7.764, 20.878], [6.186, 8.684, 16.011], [6.882, 2.738, 24.146], [10.038, 9.144, 19.208], [2.243, 7.485, 19.472], [8.03, 4.488, 24.576], [3.784, 7.353, 17.016], [3.104, 2.734, 22.756], [10.845, 7.987, 24.531], [0.461, 7.782, 18.223], [7.153, 9.864, 13.398], [2.792, 0.98, 24.571], [10.044, 1.427, 18.238], [6.882, 6.238, 24.143], [3.863, 4.762, 20.984], [4.721, 2.91, 18.847], [6.436, 4.131, 18.726], [8.188, 1.332, 17.449], [7.305, -0.117, 19.172], [4.221, 0.983, 23.039], [8.032, 0.99, 24.581], [8.354, -0.76, 22.765], [3.324, 2.934, 20.338], [8.03, 7.99, 24.577], [4.22, 4.486, 23.039], [4.13, 8.134, 18.903], [3.101, 6.234, 22.752], [9.472, 7.989, 23.057], [8.231, 5.36, 18.41], [7.341, 2.426, 19.0], [6.04, 7.374, 18.789], [5.629, -0.764, 22.558], [10.85, 0.98, 24.527], [10.88, -0.773, 22.572], [2.106, 5.828, 20.686], [5.55, 0.977, 19.148], [5.669, 0.069, 15.188], [10.528, 4.022, 18.44], [7.278, 6.899, 16.514], [3.88, 5.2, 15.941], [9.555, 7.456, 16.785], [0.986, 8.719, 14.762], [10.598, 6.485, 14.71], [4.529, 10.018, 11.633], [8.204, 2.943, 16.275], [1.709, 1.039, 17.251], [4.921, 7.279, 12.486], [3.937, 9.199, 14.182], [10.914, 10.315, 12.198], [3.418, 0.12, 16.145], [5.778, 5.136, 17.104], [0.788, 1.421, 15.066], [8.366, 5.324, 15.12], [10.532, 6.278, 19.638], [7.755, 3.019, 13.668], [1.451, 3.968, 20.79], [6.766, 8.551, 11.645], [9.458, 9.843, 14.112], [2.859, 8.375, 12.458], [4.557, 3.139, 14.862]]}, "run_times": ["melt and quench of 2 cells with the learned potential PET-MAD, 64 runs (168 atoms): 2,776 to 5,001 s each on 4 vCPUs (AMD EPYC, Intel Xeon).", "r²SCAN relaxation, 127 runs (168 atoms): 162 to 802 s each on 16 vCPUs (AMD EPYC, Intel Xeon).", "HSE06 single point, 4 runs (168 atoms): 509 to 933 s each on 16 vCPUs (AMD EPYC, Intel Xeon)."]}